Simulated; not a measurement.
{"formula": "BaCa2ZnSe4", "space_group": "Cmcm", "property": "effective masses", "method": {"name": "r²SCAN+rVV10 without spin–orbit coupling or phonons, as the bare bands' conductivity masses, averaged over each edge's carriers at 300 K", "program": "The DFT code and BoltzTraP2 26.3.1", "known_error": "In our tests against HSE06 with spin–orbit coupling, r²SCAN's mean masses were 8% off for the electrons of 12 semiconductors and 13% off for the holes of nine, which were mostly too light."}, "notes": ["A carrier's mass is the harmonic mean over directions.", "The distance to the next band is the least at one k-point, among the states within 0.1 eV of the edge.", "Coordinates of k are in the reciprocal axes of the conventional cell.", "The remaining notes are on the crystal's structure and ground state.", "The gap in r²SCAN+rVV10 is typically 20 to 30% too narrow, by our tests."], "values": {"electron_mass_mₑ": 0.41, "electron_masses_by_direction_mₑ": {"along a": 0.22, "along b": 0.59, "along c": 0.91}, "electron_density_of_states_mass_mₑ": 0.48, "effective_density_of_conduction_states_at_300_K_per_cm3": 8.4e+18, "conduction_bottom_at": "zone-boundary point k = (0, 1, 0)", "distance_to_the_next_conduction_band_eV": 0.19, "hole_mass_mₑ": 0.76, "hole_masses_by_direction_mₑ": {"along c": 0.37, "along a": 1.6, "along b": 1.7}, "hole_density_of_states_mass_mₑ": 0.96, "effective_density_of_valence_states_at_300_K_per_cm3": 2.4e+19, "valence_top_at": "Γ", "distance_to_the_next_valence_band_eV": 0.01}, "structure": {"cell": {"a": 4.196, "b": 14.193, "c": 14.485}, "sites": [["Ba", "4c", 0, 0.1139, 0.25], ["Ca", "8f", 0, 0.3706, 0.0529], ["Zn", "4c", 0, 0.8395, 0.25], ["Se", "4a", 0, 0, 0], ["Se", "4c", 0, 0.4365, 0.25], ["Se", "8f", 0, 0.265, 0.6184]], "relaxed_in": "r²SCAN+rVV10", "starting_structure": "a calculated one from the Alexandria database"}, "ground_state": {"method": "r²SCAN+rVV10", "program": "dft", "energy_above_hull_meV_per_atom": 35, "magnetic_order": "none"}, "run_times": {"this_property": ["r²SCAN+rVV10 single point with band energies, 6 runs (16 atoms, 24 k-points): from 14 s (bands at 40 k-points) to 34 s (bands at 320 k-points) on 16 vCPUs (AMD EPYC), summing to 2.5 min.", "BoltzTraP2, band interpolation and Boltzmann transport (16 atoms, 7 bands, 550 irreducible k-points): 23 s on 4 vCPUs (AMD EPYC).", "Together these used 41 vCPU-minutes."]}}